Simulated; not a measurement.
{"formula": "Cu3PS4", "space_group": "Pmn2_1", "property": "elastic stiffness", "method": {"name": "r²SCAN, from the stresses under strains of about 1% with the atoms relaxed, at 0 K", "program": "dft", "known_error": "In our tests of r²SCAN on semiconductors and insulators without moments, the bulk modulus was typically 6% from the measured one (167 crystals), and the shear modulus 4%, mostly too high (57)."}, "notes": ["The constants are the independent ones, in Voigt's notation, with x along a and y in the plane of a and b.", "The first three moduli are a polycrystal's, as Hill's means of Reuss's and Voigt's bounds, and they give the sound speeds and the Debye temperature. The hydrostatic bulk modulus is a single crystal's, in the limit of zero pressure. The minimum conductivity is Cahill's estimate of what vibrations alone would carry in the same solid fully disordered, at high temperature, and isn't the crystal's.", "An elastically stable crystal can still have unstable vibrations.", "The remaining notes are on the crystal's structure and ground state.", "r²SCAN puts Cu's and Ag's filled d levels too high, so such a compound's gap is typically 0.6 to 1.1 eV too narrow, and can close."], "structure": {"cell": {"a": 7.219, "b": 6.291, "c": 6.039}, "sites": [["Cu", "2a", 0, 0.1514, 0], ["Cu", "4b", 0.247, 0.3248, 0.4923], ["P", "2a", 0, 0.8256, 0.5026], ["S", "2a", 0, 0.1355, 0.6231], ["S", "2a", 0, 0.8213, 0.1581], ["S", "4b", 0.2372, 0.668, 0.6182]], "relaxed_in": "r²SCAN", "starting_structure": "a measured one from the Crystallography Open Database"}, "values": {"bulk_modulus_GPa": 87.8, "shear_modulus_GPa": 39.1, "young_modulus_GPa": 102, "poisson_ratio": 0.31, "elastically_stable": true, "elastic_constants_GPa": {"C11": 134, "C12": 66.4, "C13": 49.7, "C22": 138, "C23": 53.7, "C33": 181, "C44": 34.0, "C55": 35.5, "C66": 36.2}, "density_g_per_cm3": 4.24, "hydrostatic_bulk_modulus_GPa": 87.5, "bulk_modulus_bounds_GPa": [87.5, 88.1], "shear_modulus_bounds_GPa": [38.2, 40.0], "universal_anisotropy_index": 0.25, "bulk_over_shear_modulus": 2.24, "young_moduli_along_x_y_z_GPa": [98.5, 100, 155], "linear_compressibilities_along_x_y_z_per_TPa": [4.35, 3.91, 3.17], "longitudinal_sound_speed_km_per_s": 5.75, "transverse_sound_speed_km_per_s": 3.04, "mean_sound_speed_km_per_s": 3.4, "debye_temperature_K": 392, "minimum_lattice_thermal_conductivity_W_per_m_K": 0.99}, "ground_state": {"method": "r²SCAN", "program": "dft", "energy_above_hull_meV_per_atom": 0, "magnetic_order": "none"}, "run_times": {"this_property": ["r²SCAN relaxation in a fixed cell for the elastic constants, 7 runs (16 atoms, 72 k-points): from 31 s (3 steps) to 73 s (6 steps) on 16 vCPUs, summing to 5.8 min."]}}